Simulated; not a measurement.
{"about": "The threshold displacement energy is the least kinetic energy that one atom of a crystal has to be given for a defect to be left behind. It decides which ions and electrons damage the crystal in plasma etching, ion implantation and electron microscopy, and it depends strongly on the direction of the kick.", "case": "Hf, bonded to 7 O, in HfO2 (monoclinic baddeleyite structure), kicked in one direction (about 3° off [0 0 1], 31° from pointing at a bonded neighbour)", "series": ["Displacing Hf, bonded to 7 O, in HfO2 (monoclinic baddeleyite structure), as the kick's direction (indexed in axes of about 5.1, 5.2 and 5.3 Å, with β = 99°) changes", "Displacing an atom A, bonded to 7 X, in crystals AX2 of the monoclinic baddeleyite structure, with the kick's direction fixed (about 3° off [0 0 1], 31° from pointing at a bonded neighbour), as the crystal changes"], "method": "Born–Oppenheimer molecular dynamics in r²SCAN, in VASP (plane waves to 400 eV, the PAW files Hf_pv, O_GW_new, the Γ point alone, no spin, and Gaussian smearing of 0.1 eV), in a cell of 192 atoms at the lattice constants of r²SCAN. One atom of the relaxed crystal is given the kick, and our own velocity Verlet integrator moves the atoms on VASP's forces. Friction on the half of the atoms that lie farthest from the kick stands in for the rest of the crystal. A trajectory ends once every atom is back on a site of its own element, though not necessarily its first one, or once the damage has stopped changing. What is left is then relaxed, and counts as damage if an atom is still out of place and the cell lies over 0.5 eV above the perfect one. The kick is raised in strides of 20%, or more while no atom gets far, and the first stride that leaves damage is halved. Where an atom first went over 1.8 bonds and came back, at under two thirds of the threshold, the kicks 9.5% on either side are tried too.", "limits": "The nuclei are classical and start at rest, with no thermal or zero-point motion, which would blur the threshold. The electrons stay in their lowest state without spin, so excited states and doping play no part. The cell as a whole is neutral, though a vacancy and an interstitial in it can take opposite charges. Damage counts as lasting if it's still there at the end, however small the barrier to its healing, so much of it may not survive at room temperature. A stronger kick doesn't always leave more damage, and a narrow window of damage can be missed between the kicks that were tried, or below them.", "tests_of_the_method": "The cell's size, the friction and the rules for ending a trajectory were tested without DFT, on 180 thresholds in eight classical models of Si, diamond, SiC, GaN, CdTe, quartz and MgO, against longer runs in cells of about 4,000 atoms with no friction, and with the damage relaxed in both. Of the thresholds for any damage, 60% were the same and 86% within 20%, but 8% differed by over a factor of 1.5, and those for a vacancy and an interstitial did about as well. In the same models a search in steps of 9.5% found a lower window of damage in a tenth of the cases, a median 30% lower. The PAW files' errors at short range are from two free atoms' energy in r²SCAN, in VASP at 400 eV, less that with all electrons, in PySCF. Of 24 relaxed vacancy–interstitial pairs that were drawn at random (in Al2O3, AlN, GaAs, Ge, MgO, Si3N4, SiC, SiGe, SiO2), and run for 0.5 ps at about 250 K, 24 lasted. ", "lab_check": "In oxides this method missed its check against measurements. It sets r²SCAN's least threshold for a vacancy and an interstitial, over 10 to 16 directions, against one study's least threshold for each atom, as measured by irradiation with electrons: Al in Al2O3, 16.4 against 18 eV (−9%, Radiation Effects 74, 181 (1983)); O in Al2O3, 21.6 against 76 eV (−72%, Radiation Effects 74, 181 (1983)); O in MgO, 19.7 against 49 eV (−60%, J. Chem. Phys. 90, 807 (1989)). Other measurements for O in Al2O3 run from 40 to 90 eV. The median error is 60%, against a pass mark of 25%. Of the 3 pairs whose measured values differ by a factor of 1.5 or more, 3 are in the right order, against a mark of 80%, and the error in their log ratios is 81% of those ratios' size, against a mark of 50%. That is 3 of the 6 atoms that were planned, and the rest were left out for their cost and their little use in chips. Our damage may be among any element and has to last only a picosecond or less, whereas a measurement is put down to one element, and sees only defects that last far longer. The cause of the miss isn't known. These lowest pairs were each run for 0.5 ps at about 280 K and at 890 K. That of O in Al2O3 healed in one of its two runs, but the next lowest, at 23.7 eV, lasted, as did the other two.", "crystal_in_r²SCAN": {"name": "HfO2 (monoclinic baddeleyite structure)", "axes_in_which_directions_are_indexed_Å": {"a": [5.091, 0.0, -0.01], "b": [0.0, 5.159, 0.0], "c": [-0.857, 0.0, 5.198]}, "volume_per_atom_Å³": 11.37, "masses_Da": {"Hf": 178.49, "O": 16.0}, "shortest_distance_between_the_supercell's_images_Å": 13.4, "the_struck_atom's_bonds_Å": {"O": [2.03, 2.04, 2.13, 2.13, 2.15, 2.23, 2.24]}, "the_struck_atom's_Bader_charge": 2.63, "mean_Bader_charges": {"Hf": 2.63, "O": -1.32}}, "direction": {"name": "about 3° off [0 0 1], 31° from pointing at a bonded neighbour", "unit_vector": [-0.121, 0.031, 0.992], "atoms_near_its_line": [{"element": "O", "ahead_Å": 1.19, "aside_Å": 1.8}, {"element": "O", "ahead_Å": 1.26, "aside_Å": 1.83}, {"element": "O", "ahead_Å": 1.81, "aside_Å": 1.12}, {"element": "O", "ahead_Å": 3.82, "aside_Å": 1.8}, {"element": "O", "ahead_Å": 3.9, "aside_Å": 1.89}, {"element": "O", "ahead_Å": 4.46, "aside_Å": 1.61}]}, "threshold_displacement_energy_in_r²SCAN": {"for_any_lasting_damage": {"eV": 37.4, "between_eV": [35.7, 39.1]}, "for_a_vacancy_and_an_interstitial": {"eV": 37.4, "between_eV": [35.7, 39.1]}, "about": "Each is the middle of the two kicks that it lies between. The second needs an empty site: one that is left over when as many sites as possible are each given an atom of their own, within 0.8 of their shortest bond, or 0.65 for an atom of another element that has a nearer site. The second is usually sought up to three times the first, or 153 eV. The first also counts switched bonds and swapped atoms, if they cost over 0.5 eV. Either counts damage among any of the crystal's elements, and not only the struck one."}, "kicks_tried_in_r²SCAN": [{"kick_eV": 11.9, "outcome": "no damage: the crystal healed", "farthest_move_of_the_struck_atom_Å": 1.46, "most_kinetic_energy_of_another_atom_eV": 1.0, "fs": 266, "steps": 73, "drift_in_energy_as_percent_of_the_kick": 3.1}, {"kick_eV": 14.3, "outcome": "no damage: the crystal healed", "farthest_move_of_the_struck_atom_Å": 1.77, "most_kinetic_energy_of_another_atom_eV": 1.1, "fs": 308, "steps": 85, "drift_in_energy_as_percent_of_the_kick": 3.1}, {"kick_eV": 17.2, "outcome": "no damage: the crystal healed", "farthest_move_of_the_struck_atom_Å": 2.18, "most_kinetic_energy_of_another_atom_eV": 1.3, "fs": 358, "steps": 99, "drift_in_energy_as_percent_of_the_kick": 3.5}, {"kick_eV": 20.6, "outcome": "no damage: the crystal healed", "farthest_move_of_the_struck_atom_Å": 2.61, "most_kinetic_energy_of_another_atom_eV": 1.7, "fs": 388, "steps": 112, "drift_in_energy_as_percent_of_the_kick": 2.4}, {"kick_eV": 24.8, "outcome": "no damage: the crystal healed", "farthest_move_of_the_struck_atom_Å": 3.0, "most_kinetic_energy_of_another_atom_eV": 2.1, "fs": 462, "steps": 132, "drift_in_energy_as_percent_of_the_kick": 2.8}, {"kick_eV": 29.7, "outcome": "no damage: the crystal healed", "farthest_move_of_the_struck_atom_Å": 3.32, "most_kinetic_energy_of_another_atom_eV": 2.6, "fs": 657, "steps": 186, "drift_in_energy_as_percent_of_the_kick": 2.4}, {"kick_eV": 35.7, "outcome": "no damage: the crystal healed", "farthest_move_of_the_struck_atom_Å": 3.62, "most_kinetic_energy_of_another_atom_eV": 3.2, "fs": 834, "steps": 239, "drift_in_energy_as_percent_of_the_kick": 2.3}, {"kick_eV": 39.1, "outcome": "damage (empty sites: 1 Hf; atoms between sites or sharing one: 1 Hf)", "farthest_move_of_the_struck_atom_Å": 3.8, "most_kinetic_energy_of_another_atom_eV": 3.6, "stored_energy_eV": 9.94, "fs": 916, "steps": 265, "drift_in_energy_as_percent_of_the_kick": 0.5}, {"kick_eV": 42.8, "outcome": "damage (empty sites: 1 Hf; atoms between sites or sharing one: 3 Hf)", "farthest_move_of_the_struck_atom_Å": 4.08, "most_kinetic_energy_of_another_atom_eV": 4.9, "stored_energy_eV": 11.5, "fs": 887, "steps": 258, "drift_in_energy_as_percent_of_the_kick": 2.1}], "course_of_the_weakest_damaging_kick_in_r²SCAN": {"kick_eV": 39.1, "columns": ["fs", "the struck atom's distance from its site, Å", "its kinetic energy, eV", "the cell's potential energy, eV"], "rows": [[8.18, 0.52, 35.52, 3.32], [13.46, 0.84, 29.93, 6.79], [18.91, 1.13, 24.96, 9.2], [27.51, 1.56, 20.61, 14.35], [40.96, 2.16, 17.4, 14.49], [61.93, 2.97, 10.67, 19.52], [93.3, 3.64, 1.75, 25.9], [139.5, 3.76, 0.05, 27.65], [205.9, 3.79, 0.13, 24.38], [308.85, 3.67, 0.04, 20.56], [462.59, 3.0, 0.26, 18.82], [695.09, 3.24, 0.21, 15.63]], "highest_potential_energy": {"eV": 27.83, "as_percent_of_the_kick": 71, "fs": 135.7, "the_struck_atom's_distance_from_its_site_Å": 3.76}, "most_kinetic_energy_of_another_atom": {"element": "Hf", "eV": 3.6, "fs": 93.3}, "closest_approaches_Å": {"Hf–Hf": 2.3, "Hf–O": 1.67, "O–O": 2.06}, "error_of_the_PAW_files_for_two_free_atoms_that_close_as_percent_of_the_kick": {"Hf–Hf": -0.1, "Hf–O": 0.0}}, "what_it_leaves_in_r²SCAN": {"kick_eV": 39.1, "the_struck_atom_ends": "between sites, 3.3 Å from its start", "empty_sites": [{"element": "Hf", "from_the_struck_atom's_site_Å": 0.0}], "atoms_out_of_place": 1, "those_atoms": [{"atom": "the struck Hf (number 0)", "moved_Å": 3.28, "nearest_site": "O", "from_that_site_Å": 1.86, "from_the_nearest_empty_site_or_its_periodic_image_Å": 3.28, "neighbours_Å": [["O", 1.91], ["O", 1.94], ["O", 2.08], ["O", 2.19], ["O", 2.22], ["O", 2.22], ["O", 2.5], ["Hf", 2.71]]}], "atoms_that_took_a_like_atom's_site": 0, "stored_energy_eV": 9.94, "stored_as_percent_of_the_kick": 25}, "energies_by_method": {"about": "Single points in VASP, without spin, on the r²SCAN structures from the kick of 39.1 eV, each less the perfect cell's energy in the same method. They show how far the methods agree on the energies behind the threshold, and aren't thresholds themselves.", "potential_energy_of_its_highest_frame": {"r²SCAN": {"eV": 27.83}, "PBEsol": {"eV": 26.39, "percent_over_r²SCAN": -5.2}, "RPBE": {"eV": 27.69, "percent_over_r²SCAN": -0.5}, "HSE06": {"eV": 27.92, "percent_over_r²SCAN": 0.3}, "with_other_settings": {"r²SCAN on four k-points": {"eV": 27.84, "percent_over_r²SCAN": 0.0}}, "the_methods_agree_on_its_sign": true}, "energy_stored_in_the_relaxed_damage": {"r²SCAN": {"eV": 9.94}, "PBEsol": {"eV": 9.37, "percent_over_r²SCAN": -5.7}, "RPBE": {"eV": 9.9, "percent_over_r²SCAN": -0.4}, "HSE06": {"eV": 10.0, "percent_over_r²SCAN": 0.6}, "with_other_settings": {"r²SCAN on four k-points": {"eV": 9.94, "percent_over_r²SCAN": 0.0}}, "the_methods_agree_on_its_sign": true}, "spin": "In r²SCAN, a start from parallel moments on the atoms around the damage finds no lower state with spin."}, "projectiles_from_r²SCAN's_threshold_for_any_damage": {"about": "The least energy with which each could hand a free atom of this element 37.4 eV, in one head-on collision. These aren't a real ion's thresholds: it loses energy on its way in and pushes on several atoms at once, but in a compound can hand on more by way of another element's atom.", "ions_eV": {"H": 1670.0, "He": 436.0, "B": 174.0, "F": 108.0, "Ar": 62.6, "As": 44.9, "Xe": 38.3}, "electron_keV": 1320.0}, "structures": {"about": "Lengths are in Å, positions are Cartesian, and atoms are counted from 0.", "primitive_cell": {"symbols": ["Hf", "Hf", "Hf", "Hf", "O", "O", "O", "O", "O", "O", "O", "O"], "cell": [[5.0915, 0.0, -0.0104], [0.0, 5.1587, 0.0], [-0.8572, 0.0, 5.1976]], "positions": [[0.4599, 0.216, 4.1151], [3.7744, 4.9427, 1.0721], [3.3457, 2.7954, 3.6709], [0.8885, 2.3634, 1.5163], [0.2476, 3.8289, 0.1092], [3.9866, 1.3299, 5.078], [4.4152, 1.2495, 2.4792], [-0.181, 3.9092, 2.708], [2.0543, 0.856, 0.8077], [2.1799, 4.3027, 4.3795], [2.6085, 3.4354, 1.7807], [1.6257, 1.7234, 3.4065]]}, "struck_atom_of_the_primitive_cell": 0, "supercell_in_primitive_vectors": [[2, 0, 2], [1, -1, -2], [2, 2, 0]], "struck_atom_of_the_supercell": {"number": 0, "starts_at": [0.461, 0.216, 4.115]}, "supercell_after_the_kick_of_39.1_eV": {"symbols": ["Hf", "Hf", "Hf", "Hf", "O", "O", "O", "O", "O", "O", "O", "O", "Hf", "Hf", "Hf", "Hf", "O", "O", "O", "O", "O", "O", "O", "O", "Hf", "Hf", "Hf", "Hf", "O", "O", "O", "O", "O", "O", "O", "O", "Hf", "Hf", "Hf", "Hf", "O", "O", "O", "O", "O", "O", "O", "O", "Hf", "Hf", "Hf", "Hf", "O", "O", "O", "O", "O", "O", "O", "O", "Hf", "Hf", "Hf", "Hf", "O", "O", "O", "O", "O", "O", "O", "O", "Hf", "Hf", "Hf", "Hf", "O", "O", "O", "O", "O", "O", "O", "O", "Hf", "Hf", "Hf", "Hf", "O", "O", "O", "O", "O", "O", "O", "O", "Hf", "Hf", "Hf", "Hf", "O", "O", "O", "O", "O", "O", "O", "O", "Hf", "Hf", "Hf", "Hf", "O", "O", "O", "O", "O", "O", "O", "O", "Hf", "Hf", "Hf", "Hf", "O", "O", "O", "O", "O", "O", "O", "O", "Hf", "Hf", "Hf", "Hf", "O", "O", "O", "O", "O", "O", "O", "O", "Hf", "Hf", "Hf", "Hf", "O", "O", "O", "O", "O", "O", "O", "O", "Hf", "Hf", "Hf", "Hf", "O", "O", "O", "O", "O", "O", "O", "O", "Hf", "Hf", "Hf", "Hf", "O", "O", "O", "O", "O", "O", "O", "O", "Hf", "Hf", "Hf", "Hf", "O", "O", "O", "O", "O", "O", "O", "O"], "cell": [[8.4685, 0.0, 10.3744], [6.806, -5.1587, -10.4056], [10.183, 10.3175, -0.0208]], "positions": [[0.59, -0.27, 7.36], [3.79, 4.94, 1.07], [3.29, 2.8, 3.62], [0.89, 2.3, 1.65], [0.25, 3.83, 0.13], [4.09, 1.36, 5.03], [4.45, 1.27, 2.45], [-0.19, 3.93, 2.72], [2.05, 0.84, 0.81], [2.24, 4.41, 4.34], [2.64, 3.45, 1.73], [1.63, 1.87, 3.42], [6.4, 0.21, -1.09], [9.73, 4.94, -4.13], [9.3, 2.78, -1.55], [6.84, 2.35, -3.68], [6.2, 3.83, -5.07], [9.92, 1.3, -0.15], [10.38, 1.25, -2.74], [5.78, 3.9, -2.5], [8.02, 0.88, -4.41], [8.14, 4.29, -0.85], [8.58, 3.42, -3.44], [7.59, 1.7, -1.8], [5.64, 0.24, 4.05], [8.88, 4.94, 1.06], [8.46, 2.79, 3.65], [5.99, 2.39, 1.49], [5.36, 3.83, 0.08], [9.1, 1.34, 5.06], [9.49, 1.23, 2.46], [4.96, 3.94, 2.67], [7.16, 0.86, 0.78], [7.26, 4.28, 4.37], [7.73, 3.44, 1.75], [6.76, 1.75, 3.37], [4.71, 0.21, 9.28], [7.97, 4.9, 6.25], [7.61, 2.79, 8.89], [5.15, 2.39, 6.71], [4.49, 3.85, 5.32], [8.21, 1.3, 10.24], [8.65, 1.26, 7.66], [4.04, 3.9, 7.9], [6.32, 0.88, 5.99], [6.42, 4.31, 9.56], [6.85, 3.43, 6.99], [5.87, 1.73, 8.61], [5.54, 5.37, 4.09], [8.88, 10.13, 1.11], [8.45, 8.0, 3.62], [5.98, 7.5, 1.51], [5.27, 8.96, 0.06], [9.06, 6.5, 5.06], [9.47, 6.36, 2.48], [4.9, 9.08, 2.67], [7.16, 6.01, 0.79], [7.27, 9.46, 4.39], [7.61, 8.64, 1.78], [6.72, 6.87, 3.39], [11.5, 0.19, -1.1], [14.7, 5.01, -4.18], [14.31, 2.79, -1.48], [11.93, 2.37, -3.7], [11.29, 3.83, -5.12], [15.04, 1.36, -0.12], [15.4, 1.2, -2.72], [10.88, 3.92, -2.51], [13.09, 0.85, -4.4], [13.23, 4.35, -0.8], [13.66, 3.43, -3.39], [12.63, 1.73, -1.79], [10.66, 0.18, 4.09], [13.82, 4.95, 1.18], [13.51, 2.77, 3.68], [11.04, 2.32, 1.49], [10.43, 3.8, 0.08], [14.16, 1.34, 5.07], [14.59, 1.25, 2.47], [10.03, 3.88, 2.68], [12.22, 0.83, 0.79], [12.37, 4.3, 4.34], [12.76, 3.37, 1.77], [11.79, 1.7, 3.4], [9.77, 0.24, 9.29], [13.12, 4.93, 6.25], [12.67, 2.79, 8.85], [10.22, 2.37, 6.69], [9.57, 3.84, 5.28], [13.31, 1.34, 10.25], [13.74, 1.22, 7.66], [9.17, 3.9, 7.89], [11.37, 0.84, 6.0], [11.53, 4.32, 9.54], [11.96, 3.41, 6.93], [10.95, 1.74, 8.59], [11.48, 5.38, -1.08], [14.79, 10.1, -4.18], [14.33, 8.0, -1.54], [11.89, 7.54, -3.69], [11.3, 8.98, -5.1], [14.89, 6.58, -0.01], [15.53, 6.27, -2.64], [10.87, 9.08, -2.51], [12.97, 5.99, -4.39], [13.24, 9.5, -0.86], [13.64, 8.57, -3.43], [12.65, 6.89, -1.78], [10.64, 5.36, 4.06], [13.93, 10.13, 1.06], [13.5, 7.96, 3.65], [11.02, 7.59, 1.53], [10.44, 9.01, 0.06], [14.16, 6.5, 5.09], [14.61, 6.38, 2.51], [9.9, 8.97, 2.6], [12.13, 5.96, 0.85], [12.56, 9.45, 4.38], [12.83, 8.54, 1.71], [11.78, 6.89, 3.41], [9.78, 5.34, 9.34], [13.37, 10.14, 6.0], [12.72, 7.89, 8.86], [10.12, 7.3, 6.69], [9.61, 9.05, 5.72], [13.33, 6.47, 10.25], [13.73, 6.4, 7.67], [9.17, 8.99, 8.15], [11.37, 5.95, 5.97], [11.44, 9.5, 9.38], [11.97, 8.58, 6.92], [10.98, 6.83, 8.56], [15.74, 0.23, 4.07], [19.08, 4.96, 1.03], [18.63, 2.81, 3.63], [16.16, 2.35, 1.52], [15.43, 3.87, 0.24], [19.27, 1.35, 5.04], [19.67, 1.27, 2.45], [15.05, 3.89, 2.75], [17.34, 0.87, 0.79], [17.48, 4.34, 4.32], [17.87, 3.47, 1.69], [16.89, 1.78, 3.38], [16.33, 5.41, -0.73], [19.92, 10.12, -4.17], [19.46, 7.92, -1.59], [16.96, 7.66, -3.79], [16.43, 9.08, -5.14], [20.07, 6.46, -0.19], [20.59, 6.41, -2.78], [15.94, 9.02, -2.54], [18.33, 6.11, -4.33], [18.26, 9.38, -0.85], [18.72, 8.62, -3.46], [17.75, 6.71, -1.87], [15.73, 5.37, 4.11], [19.04, 10.08, 1.03], [18.62, 7.96, 3.65], [16.12, 7.61, 1.58], [15.53, 9.01, 0.07], [19.22, 6.49, 5.03], [19.66, 6.4, 2.43], [15.1, 9.09, 2.67], [17.32, 6.06, 0.85], [17.53, 9.53, 4.31], [17.86, 8.61, 1.76], [16.87, 6.94, 3.44], [14.9, 5.36, 9.28], [18.21, 10.12, 6.24], [17.76, 7.97, 8.85], [15.34, 7.51, 6.69], [14.89, 8.97, 5.25], [18.37, 6.5, 10.24], [18.82, 6.41, 7.65], [14.24, 9.04, 7.83], [16.46, 5.97, 6.01], [16.57, 9.44, 9.55], [17.07, 8.58, 6.93], [16.04, 6.89, 8.58], [20.79, 5.38, 4.05], [24.13, 10.07, 1.06], [23.76, 7.85, 3.64], [21.27, 7.52, 1.47], [20.59, 8.96, 0.05], [24.15, 6.65, 5.24], [24.62, 6.51, 2.32], [20.18, 9.05, 2.66], [22.35, 5.97, 0.76], [22.55, 9.43, 4.34], [22.93, 8.62, 1.73], [21.96, 6.88, 3.37]]}}, "run_times": ["r²SCAN relaxation of the crystal's own cell in VASP (12 atoms): 1,256 s on 16 vCPUs (AMD EPYC).", "r²SCAN relaxation in VASP (192 atoms): 913 s on 32 vCPUs (AMD EPYC).", "a leg of a r²SCAN trajectory in VASP, 22 runs (192 atoms): 395 to 7,378 s each on 32 vCPUs (AMD EPYC, Intel Xeon).", "r²SCAN relaxation after a trajectory, in VASP, 2 runs (192 atoms): 1,218 to 1,442 s each on 32 vCPUs (AMD EPYC).", "single points in VASP (r²SCAN, PBEsol, RPBE), 3 runs (192 atoms): 399 to 552 s each on 32 vCPUs (AMD EPYC).", "single point in VASP (r²SCAN), 4 runs (192 atoms): 481 to 1,645 s each on 32 vCPUs (AMD EPYC, Intel Xeon).", "single points in VASP (r²SCAN, HSE06), 3 runs (192 atoms): 2,346 to 2,733 s each on 32 vCPUs (AMD EPYC, Intel Xeon).", "r²SCAN single point in VASP, with Bader's charges by critic2 (192 atoms): 284 s on 32 vCPUs (AMD EPYC)."]}